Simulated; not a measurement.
{"formula": "SrP2S6", "space_group": "C2/c", "property": "phonon spectrum", "method": {"name": "harmonic phonons by finite displacements in r²SCAN+rVV10", "program": "The DFT code for the forces and phonopy 4.13 for the interpolation, with our own scripts for the force constants and sums", "known_error": "In our tests of r²SCAN on insulators without moments, the highest optical frequency at Γ, without any longitudinal shift, was typically 1.3% from the measured one (91 crystals) and the entropy at 298 K 1.2% (62), with nine in ten within about 6 and 4%, but one soft polar mode was 30% too low."}, "notes": ["The force constants are from frozen waves at 6 distinct wavevectors, on a superlattice that is at least 11 Å across.", "The LO–TO splitting is from Born charges and ε∞ found by perturbation theory with r²SCAN.", "The optical frequencies at Γ are without the shift of the longitudinal modes.", "The sums over the modes are given whether or not the crystal survives to each temperature, and leave out anharmonicity and thermal expansion.", "An instability between the calculated wavevectors could be missed, as could a weak one to a uniform strain.", "The Debye temperature is that of a Debye spectrum with the same mean frequency, and can lie far from the usual one, which rests on the sound waves.", "A negative frequency is an imaginary one.", "Wavevectors q are in the reciprocal axes of the conventional cell.", "The remaining notes are on the crystal's structure and ground state.", "The gap in r²SCAN+rVV10 is typically 20 to 30% too narrow, by our tests."], "caution": "Some of these results are doubtful; see the notes after them.", "structure": {"cell": {"a": 12.038, "b": 13.011, "c": 5.684, "beta": 98.77}, "sites": [["Sr", "4e", 0, 0.1294, 0.25], ["P", "8f", 0.2073, 0.4231, 0.2268], ["S", "8f", 0.1234, 0.0848, 0.7458], ["S", "8f", 0.1276, 0.3043, 0.0727], ["S", "8f", 0.1492, 0.4353, 0.5586]], "relaxed_in": "r²SCAN+rVV10", "starting_structure": "a calculated one from the Alexandria database"}, "values": {"has_imaginary_modes": false, "highest_frequency_cm-1": 671, "optical_frequencies_at_gamma_cm-1": [33, 56, 57, 61, 71, 76, 86, 88, 88, 94, 101, 114, 117, 124, 134, 142, 159, 159, 165, 167, 169, 173, 197, 202, 204, 220, 224, 227, 240, 249, 252, 258, 259, 308, 314, 374, 377, 390, 391, 405, 408, 487, 491, 495, 506, 574, 584, 633, 637, 646, 650], "highest_longitudinal_frequency_at_gamma_cm-1": 667, "frequencies_at_zone_boundary_cm-1": {"q = (0, 0, 1/2)": [19, 19, 60, 60, 68, 68, 77, 77, 80, 80, 103, 103, 111, 111, 119, 119, 131, 131, 153, 153, 163, 163, 175, 175, 177, 177, 210, 210, 218, 218, 227, 227, 240, 240, 273, 273, 283, 283, 387, 387, 394, 394, 441, 441, 454, 454, 545, 545, 558, 558, 644, 644, 649, 649], "q = (1/2, 1/2, 0)": [25, 29, 38, 46, 55, 59, 64, 71, 75, 83, 86, 87, 99, 104, 108, 123, 132, 137, 146, 150, 159, 163, 165, 178, 178, 192, 201, 202, 223, 224, 231, 238, 249, 251, 255, 264, 309, 314, 374, 377, 390, 393, 405, 408, 488, 491, 497, 509, 582, 584, 633, 644, 647, 667], "q = (1, 0, 0)": [25, 30, 40, 45, 58, 58, 62, 63, 82, 86, 87, 89, 104, 112, 116, 117, 131, 138, 146, 148, 159, 167, 170, 175, 178, 190, 199, 203, 221, 223, 226, 243, 249, 251, 252, 267, 308, 316, 373, 378, 388, 394, 405, 408, 488, 488, 495, 517, 567, 592, 627, 639, 652, 671], "q = (1/2, 1/2, 1/2)": [34, 36, 57, 61, 66, 73, 78, 80, 87, 94, 99, 106, 106, 113, 113, 117, 124, 129, 148, 154, 156, 165, 175, 175, 176, 178, 210, 210, 216, 219, 231, 233, 237, 243, 274, 276, 279, 281, 388, 390, 391, 392, 445, 445, 446, 448, 548, 550, 554, 556, 641, 647, 648, 655], "q = (1, 0, 1/2)": [41, 41, 60, 60, 70, 70, 80, 80, 89, 89, 106, 106, 110, 110, 113, 113, 124, 124, 155, 155, 158, 158, 173, 173, 178, 178, 210, 210, 216, 216, 233, 233, 243, 243, 275, 275, 279, 279, 388, 388, 393, 393, 441, 441, 451, 451, 547, 547, 556, 556, 639, 639, 657, 657]}, "dispersion_cm-1": {"(ζ, 0, 0)": {"ζ = 0": [0, 0, 0, 33, 57, 61, 67, 71, 80, 86, 88, 88, 99, 101, 114, 117, 125, 142, 143, 159, 159, 165, 169, 170, 173, 197, 202, 205, 220, 224, 227, 241, 249, 252, 258, 259, 308, 314, 374, 377, 390, 391, 406, 408, 487, 491, 495, 506, 584, 588, 633, 646, 650, 666], "ζ = 1/2*": [20, 24, 36, 40, 57, 59, 64, 71, 78, 83, 86, 95, 98, 101, 114, 116, 129, 140, 144, 153, 160, 162, 165, 177, 179, 193, 201, 203, 223, 223, 231, 236, 249, 251, 252, 266, 309, 314, 374, 377, 389, 393, 405, 408, 488, 490, 497, 509, 576, 590, 633, 643, 649, 669], "ζ = 1": [25, 30, 40, 45, 58, 58, 62, 63, 82, 86, 87, 89, 104, 112, 116, 117, 131, 138, 146, 148, 159, 167, 170, 175, 178, 190, 199, 203, 221, 223, 226, 243, 249, 251, 252, 267, 308, 316, 373, 378, 388, 394, 405, 408, 488, 488, 495, 517, 567, 592, 627, 639, 652, 671]}, "(0, ζ, 0)": {"ζ = 0": [0, 0, 0, 33, 56, 57, 65, 71, 76, 86, 88, 88, 94, 101, 117, 124, 127, 134, 142, 159, 159, 167, 169, 173, 176, 198, 202, 204, 220, 224, 227, 244, 249, 252, 258, 259, 308, 314, 374, 377, 390, 395, 405, 408, 488, 491, 495, 520, 574, 584, 633, 637, 646, 667], "ζ = 1/2*": [19, 22, 43, 48, 51, 56, 63, 67, 72, 84, 88, 93, 96, 107, 111, 124, 133, 133, 143, 154, 159, 168, 172, 173, 175, 194, 200, 203, 221, 223, 226, 242, 249, 253, 256, 263, 308, 315, 374, 377, 390, 394, 405, 408, 488, 490, 495, 518, 571, 589, 629, 638, 649, 668], "ζ = 1": [25, 30, 40, 45, 58, 58, 62, 63, 82, 86, 87, 89, 104, 112, 116, 117, 131, 138, 146, 148, 159, 167, 170, 175, 178, 190, 199, 203, 221, 223, 226, 243, 249, 251, 252, 267, 308, 316, 373, 378, 388, 394, 405, 408, 488, 488, 495, 517, 567, 592, 627, 639, 652, 671]}, "(0, 0, ζ)": {"ζ = 0": [0, 0, 0, 33, 56, 57, 61, 71, 76, 86, 88, 88, 99, 101, 114, 117, 125, 135, 142, 159, 159, 165, 168, 169, 173, 197, 202, 208, 220, 224, 227, 241, 252, 256, 258, 267, 308, 314, 377, 377, 390, 391, 408, 440, 487, 491, 495, 506, 575, 584, 633, 639, 646, 650], "ζ = 1/4*": [-3, 20, 44, 45, 63, 68, 72, 78, 84, 85, 87, 95, 96, 113, 120, 120, 124, 137, 137, 156, 157, 164, 166, 174, 176, 191, 204, 208, 218, 220, 229, 238, 241, 244, 266, 276, 294, 302, 381, 387, 389, 393, 418, 443, 464, 472, 522, 531, 564, 577, 638, 642, 648, 649], "ζ = 1/2": [19, 19, 60, 60, 68, 68, 77, 77, 80, 80, 103, 103, 111, 111, 119, 119, 131, 131, 153, 153, 163, 163, 175, 175, 177, 177, 210, 210, 218, 218, 227, 227, 240, 240, 273, 273, 283, 283, 387, 387, 394, 394, 441, 441, 454, 454, 545, 545, 558, 558, 644, 644, 649, 649]}}, "density_of_states": {"bin_width_cm-1": 40, "percent_of_modes": [4, 11, 14, 10, 10, 11, 7, 3, 0, 7, 3, 3, 2, 3, 3, 2, 6]}, "mean_frequency_cm-1": 257, "mean_frequency_by_element_cm-1": {"Sr": 88, "P": 399, "S": 238}, "debye_temperature_of_the_mean_frequency_K": 493, "widest_gap_cm-1": 57, "branch_groups": [{"branches": 38, "range_cm-1": [0, 316], "kinetic_energy_percent": {"S": 72, "Sr": 16, "P": 12}}, {"branches": 4, "range_cm-1": [373, 395], "kinetic_energy_percent": {"S": 85, "P": 14}}, {"branches": 8, "range_cm-1": [405, 592], "kinetic_energy_percent": {"P": 54, "S": 46}}, {"branches": 4, "range_cm-1": [627, 671], "kinetic_energy_percent": {"P": 60, "S": 40}}], "zero_point_energy_meV_per_atom": 47.8, "vibrational_free_energy_meV_per_atom": {"50 K": 47, "100 K": 43, "200 K": 27, "298 K": 1, "600 K": -116, "1000 K": -330}, "vibrational_entropy_J_per_K_mol_atoms": {"50 K": 4.0, "100 K": 10.3, "200 K": 21.0, "298 K": 28.9, "600 K": 44.8, "1000 K": 57.2}, "isochoric_heat_capacity_J_per_K_mol_atoms": {"50 K": 6.3, "100 K": 12.2, "200 K": 18.4, "298 K": 21.2, "600 K": 23.8, "1000 K": 24.5}, "isochoric_specific_heat_at_298_K_J_per_g_K": 0.559, "mean_on_site_force_constant_N_per_m": {"Sr": 53, "P": 363, "S": 153}, "rms_displacement_along_one_axis_at_298_K_Å": null, "rms_displacement_along_one_axis_at_0_K_Å": null, "rms_displacement_by_axis_at_298_K_Å": null}, "ground_state": {"method": "r²SCAN+rVV10", "program": "dft", "energy_above_hull_meV_per_atom": 95, "magnetic_order": "none"}, "notes_on_the_results": {"notes": ["No mode is imaginary at the wavevectors that were calculated. Between them the interpolation dips to 11i cm⁻¹ in a few modes, which is probably its own error. Calculated directly at q = (0, 0, 1/5), where it gave 8i, the lowest mode is 8 cm⁻¹.", "The zone's boundary is listed only where a wave doubles the cell. The softest mode there has 61% of its kinetic energy on Sr and 32% on S. Sr moves furthest.", "The displacements are unsettled and may be far off, and the sums at 50 to 200 K are less sure than the rest, since they rest on the longest waves, which the interpolation makes too soft.", "The dispersion's lines are in the reciprocal axes of the conventional cell, and run from Γ up to the wave that doubles the primitive cell. A point with * is interpolated, which is least sure for the lowest branches, and can make a real mode imaginary. At ζ = 0 the longitudinal modes have their shift for that direction. Here the interpolation may well make the lowest modes too soft."]}, "run_times": {"this_property": ["r²SCAN+rVV10 single point, 140 runs: from 9 s (18 atoms, 64 k-points) to 91 s (90 atoms, 15 k-points) on 16 vCPUs, summing to 75 min.", "r²SCAN DFPT permittivity and Born charges with their ground state (18 atoms, 36 k-points, further k-points of its own for the field's response): 15 s on 16 vCPUs (AMD EPYC).", "phonopy, phonon spectrum and thermal properties from given force constants (18 atoms): 5 s on 4 vCPUs (AMD EPYC).", "phonopy, phonon density of states from given force constants (18 atoms): 2 s on 4 vCPUs (AMD EPYC).", "phonopy, phonon dispersion from given force constants (18 atoms): 1 s on 4 vCPUs (AMD EPYC).", "Together these used 20 vCPU-hours."]}}